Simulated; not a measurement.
{"formula": "BaInMoF6", "space_group": "P-3", "property": "effective masses", "method": {"name": "r²SCAN+U without spin–orbit coupling or phonons, as the bare bands' conductivity masses, averaged over each edge's carriers at 300 K", "program": "The DFT code and BoltzTraP2 26.3.1"}, "notes": ["A carrier's mass is the harmonic mean over directions.", "The distance to the next band is the least at one k-point, among the states within 0.1 eV of the edge.", "Spin–orbit coupling on its heavy atoms can change the masses markedly.", "The moments are held in their order, which a real crystal may have lost at 300 K. Another order, even of nearly the same energy, can halve or double a heavy mass.", "These masses can depend strongly on the U, and with the same U two codes differed by a quarter in one of our tests. Real carriers in such a crystal may hop as small polarons, which are left out.", "Coordinates of k are in the reciprocal axes of the conventional cell.", "The remaining notes are on the crystal's structure and ground state.", "The gap in r²SCAN+U may be too narrow, but a U on Mo or W can also open a gap in a crystal that is really a metal.", "r²SCAN+U can choose the wrong magnetic order, or give one to a crystal that really has none."], "caution": "Some of these results are doubtful; see the notes after them.", "structure": {"cell": {"a": 6.639, "c": 8.344}, "sites": [["Ba", "2d", "1/3", "2/3", 0.1918], ["In", "1a", 0, 0, 0], ["In", "1b", 0, 0, 0.5], ["Mo", "2d", "1/3", "2/3", 0.749], ["F", "6g", 0.0422, 0.3982, 0.6405], ["F", "6g", 0.0895, 0.6812, 0.8955]], "relaxed_in": "r²SCAN+U (U = 2.7 eV on Mo)", "starting_structure": "a calculated one from the Alexandria database"}, "values": {"electron_mass_mₑ": 0.79, "electron_masses_by_direction_mₑ": {"in the ab plane": 3.0, "along c": 0.32}, "electron_density_of_states_mass_mₑ": 1.3, "effective_density_of_conduction_states_at_300_K_per_cm3": 3.7e+19, "conduction_bottom_at": "Γ", "distance_to_the_next_conduction_band_of_its_spin_eV": 1.45, "hole_mass_mₑ": 3.7, "hole_masses_by_direction_mₑ": {"in the ab plane": 3.4, "along c": 4.5}, "hole_density_of_states_mass_mₑ": 4.9, "effective_density_of_valence_states_at_300_K_per_cm3": 2.7e+20, "valence_top_at": "near k = (0.33, 0.33, 0.29)", "distance_to_the_next_valence_band_of_its_spin_eV": 0.21}, "ground_state": {"method": "r²SCAN+U", "program": "dft", "energy_above_hull_meV_per_atom": 111, "magnetic_order": "antiferromagnetic", "kind_of_order_is_decided_in_this_method": false}, "notes_on_the_results": {"notes": ["The remaining notes are on the crystal's structure and ground state.", "The crystal's relaxation began in space group P-31c with 18 atoms in the primitive cell, and didn't keep that symmetry.", "The lowest calculated mixture of competing phases rests on the fitted energy of Mo, with which that metal's compounds are usually off by 0.1 eV for each of its atoms, and seldom by over 0.3. Alloys and other metal-rich compounds of Mo are left out in r²SCAN+U, and one of them might lower the mixture.", "The magnetic order is undecided, since the lowest states are too close to rank with confidence.", "The gap depends on the order: in r²SCAN+U and on the same k-points, another state, with a net moment of 3.0 μB per formula unit, has a gap that is 0.16 eV narrower."], "on_the_method": {"known_error": "We have no test on magnets or on bands as narrow as its holes', whose masses depend strongly on the functional and the U, and whose real carriers often hop as small polarons."}}, "run_times": {"this_property": ["r²SCAN+U single point with band energies, 6 runs (18 atoms, 150 k-points, spin-polarised): from 32 s (bands at 38 k-points) to 1.7 min (bands at 320 k-points) on 16 vCPUs (AMD EPYC), summing to 7.7 min.", "BoltzTraP2, band interpolation and Boltzmann transport (18 atoms, 8 bands, 783 irreducible k-points): 25 s on 4 vCPUs (Intel Xeon).", "Together these used 2.1 vCPU-hours."]}}